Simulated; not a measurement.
{"formula": "Ba5Zn4In", "space_group": "P4/mmm", "property": "relaxed structure and formation energy", "method": {"name": "r²SCAN", "program": "dft", "known_error": "On alloys and other crystals with few anions or none in our tests, it missed measured formation enthalpies by 0.05 eV per atom and volumes by 1.5% on average. Its competing phases and elements may have used any of our builds. Put on one zero, their energies agreed within 0.13 meV per atom in nine of ten, but about one magnetic run in fifty ended in another state."}, "notes": ["A learned potential took the relaxation's first steps, and DFT finished it. No distortion of lower symmetry was looked for, except any that an order of spins or orbitals brings, so the crystal may be unstable against one.", "The hull is built from a list of measured and predicted phases of these elements, in the same method. Most of those were relaxed by a learned potential and then loosely by DFT, which in a few left the potential's cell as it was.", "The states at the Fermi level are averaged over about 0.1 eV.", "A label such as Ba1 counts that element's sites, in the structure's order.", "The formation energy is relative to bcc Ba, hcp Zn and tetragonal In.", "Our list of phases has no other structure of this formula, so none was compared."], "values": {"formation_energy_eV_per_atom": -0.231, "energy_above_hull_meV_per_atom": 50, "cohesive_energy_eV_per_atom": 2.08, "band_gap_eV": 0.0, "states_at_fermi_level_per_eV_per_atom": 0.68, "unenhanced_sommerfeld_coefficient_mJ_per_K2_per_mol_of_atoms": 1.6, "density_g_per_cm3": 5.07, "volume_Å3_per_atom": 34.84, "magnetic_order": "none", "dimensions_of_bonding": 3, "is_polar": false, "nearest_neighbours_Å": {"Ba–Zn": 3.53, "Ba–In": 3.65}, "neighbours": {"Ba1": "8 Zn at 3.53 Å and 6 Ba (2 at 4.07 and 4 at 4.11 Å)", "Ba2": "8 Zn (4 at 3.53 and 4 at 3.56 Å) and 6 Ba (1 at 4.04, 1 at 4.07 and 4 at 4.11 Å)", "Ba3": "4 Zn at 3.54 Å, 4 In at 3.65 Å and 5 Ba (1 at 4.04 and 4 at 4.11 Å)", "Zn1": "8 Ba (4 at 3.53 and 4 at 3.56 Å)", "Zn2": "8 Ba (4 at 3.53 and 4 at 3.54 Å) [cube]", "In": "8 Ba at 3.65 Å"}, "lowest_mixture_of_other_formulas": [{"formula": "Ba2Zn3", "space_group": "Immm", "share_of_atoms": 0.591, "formation_energy_eV_per_atom": -0.215, "structure_is_from": "Alexandria"}, {"formula": "Ba28In11", "space_group": "Imm2", "share_of_atoms": 0.354, "formation_energy_eV_per_atom": -0.395, "structure_is_by_analogy": true}, {"formula": "BaZn5", "space_group": "Cmcm", "share_of_atoms": 0.054, "formation_energy_eV_per_atom": -0.26, "structure_is_from": "the Materials Project"}], "energy_above_that_mixture_meV_per_atom": 50}, "structure": {"cell": {"a": 4.107, "c": 20.655}, "sites": [["Ba", "1a", 0, 0, 0], ["Ba", "2g", 0, 0, 0.1968], ["Ba", "2g", 0, 0, 0.3927], ["Zn", "2h", 0.5, 0.5, 0.0969], ["Zn", "2h", 0.5, 0.5, 0.2944], ["In", "1d", 0.5, 0.5, 0.5]], "relaxed_in": "r²SCAN", "before_relaxation": {"source": "a calculated one from the Alexandria database", "space_group": "P4/mmm", "cell": {"a": 4.15, "c": 20.688}, "sites": [["Ba", "1a", 0, 0, 0], ["Ba", "2g", 0, 0, 0.1973], ["Ba", "2g", 0, 0, 0.3943], ["Zn", "2h", 0.5, 0.5, 0.0975], ["Zn", "2h", 0.5, 0.5, 0.2952], ["In", "1d", 0.5, 0.5, 0.5]]}}, "notes_on_the_results": {"notes": ["The relaxed crystal is itself among the listed phases, one from Alexandria.", "No lower state came from starting with parallel or opposed spins."]}, "run_times": {"relaxation_and_ground_state": ["The learned potential PET-MAD, first guess at the structure, which DFT may not use (10 atoms): 12 s on 4 vCPUs (AMD EPYC).", "r²SCAN single point, 9 runs (10 atoms): from 12 s (98 k-points, light settings) to 34 s (98 k-points, spin-polarised, light settings) on 4 vCPUs (AMD EPYC), summing to 3.5 min.", "r²SCAN single point, 2 runs (20 atoms, 49 k-points, spin-polarised, light settings): 9 to 11 s each on 16 vCPUs (AMD EPYC).", "r²SCAN relaxation (10 atoms, 128 k-points, 4 steps): 11 s on 16 vCPUs (AMD EPYC).", "r²SCAN single point with band energies (10 atoms, 128 k-points, bands at 77 k-points): 13 s on 16 vCPUs (AMD EPYC).", "Together these used 27 vCPU-minutes."]}}